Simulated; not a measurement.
{"formula": "Sr2Zn4InGa3", "space_group": "P-4m2", "property": "plasma frequency and Fermi velocity", "method": {"name": "r²SCAN", "program": "The DFT code and BoltzTraP2 26.3.1", "known_error": "In our tests on 28 metals, its plasma frequencies missed the measured ones by 13% in the median and were mostly too high, most of all in the magnets Fe and FeSn, at 1.7 and 2.6 times the measured."}, "notes": ["BoltzTraP2 interpolated the bands from 654 irreducible k-points. The sums over the Fermi surface are at 300 K, without spin–orbit coupling. The plasma frequency is Drude's, unscreened. All electrons are taken to have one mean free path λ, which isn't calculated. Correlations that make electrons heavier are left out."], "values": {"plasma_frequency_eV": 5.76, "rms_fermi_velocity_1e5_m_per_s": 8.89, "resistivity_times_mean_free_path_1e-16_ohm_m2": 13.6, "lowest_plasma_frequency_eV": 5.39, "highest_plasma_frequency_eV": 5.94, "resistivity_times_mean_free_path_along_best_axis_1e-16_ohm_m2": 12.6, "resistivity_times_mean_free_path_along_worst_axis_1e-16_ohm_m2": 16.0}, "structure": {"cell": {"a": 4.38, "c": 10.951}, "sites": [["Sr", "2g", 0, 0.5, 0.2404], ["Zn", "1a", 0, 0, 0], ["Zn", "1b", 0.5, 0.5, 0], ["Zn", "2g", 0, 0.5, 0.6449], ["In", "1c", 0.5, 0.5, 0.5], ["Ga", "1d", 0, 0, 0.5], ["Ga", "2g", 0, 0.5, 0.874]], "relaxed_in": "r²SCAN", "starting_structure": "a calculated one from the Alexandria database"}, "ground_state": {"method": "r²SCAN", "program": "dft", "energy_above_hull_meV_per_atom": 25, "magnetic_order": "none"}, "notes_on_the_results": {"notes": ["The plasma frequency is 5.94 eV in the ab plane and 5.39 along c, with a root mean square of 5.76. On their own k-mesh, these sums have 0.34 states per eV and atom at the Fermi level.", "The resistivity times λ is 12.6 × 10⁻¹⁶ Ω m² in the ab plane and 16.0 along c, with a harmonic mean of 13.6."]}, "run_times": {"this_property": ["r²SCAN single point with band energies (10 atoms, 256 k-points, bands at 50 k-points): 27 s on 4 vCPUs (AMD EPYC).", "r²SCAN single point with band energies, 6 runs (10 atoms, 256 k-points): from 15 s (bands at 105 k-points) to 35 s (bands at 320 k-points) on 16 vCPUs (AMD EPYC), summing to 2.7 min.", "BoltzTraP2, band interpolation and Boltzmann transport, 4 runs (10 atoms, 6 bands): from 7 s (50 irreducible k-points) to 11 s (654 irreducible k-points) on 4 vCPUs (AMD EPYC), summing to 34 s.", "Together these used 47 vCPU-minutes."]}}